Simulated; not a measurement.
{"formula": "LiCa2C3H", "space_group": "P4/mbm", "property": "surface energy and band edges", "of": {"face": "(1 1 0)", "terminations": ["Li2H2, with Ca at 0.66 Å beneath it as cut", "Ca, with C at 0.42 Å beneath it as cut"]}, "method": {"name": "r²SCAN on a slab, with HSE06 for the band edges that are marked so", "program": "dft", "known_error": "In our tests on ten faces, ionisation energies were on average 0.4 eV off in HSE06 and 0.8 in r²SCAN, and up to 1.1 and 1.7 too low (MgO), and seven faces' affinities 0.3 and 0.4 eV off on average, and up to 0.9 and 1.2; the surface energy is untested."}, "notes": ["The band edges given are the crystal's own.", "The surface stress is rough: in our test on one face of a metal, it went from 0.8 to 1.9 N/m with the mesh and the thickness.", "The slab's two sides differ, so its energy and stress are their means, and any pair of numbers is in the order of the terminations.", "The slab is bare and stoichiometric. A learned potential (PET-OMat) chose its cut and starting positions, from which r²SCAN relaxed it, with its middle held. A reconstruction may have been missed.", "The remaining notes are on the crystal's structure and ground state.", "The gap in r²SCAN is typically 20 to 30% too narrow, by our tests."], "caution": "Some of these results are doubtful; see the notes after them.", "structure": {"cell": {"a": 6.792, "c": 3.75}, "sites": [["Li", "2a", 0, 0, 0], ["Ca", "4h", 0.1815, 0.6815, 0.5], ["C", "2d", 0, 0.5, 0], ["C", "4g", 0.3624, 0.8624, 0], ["H", "2b", 0, 0, 0.5]], "relaxed_in": "r²SCAN", "starting_structure": "a measured one from the Crystallography Open Database", "slab": {"atoms": 70, "thickness_A": 24.0, "surface_cell": {"a": 3.75, "b": 9.6, "gamma": 90.0}}}, "values": {"mean_surface_energy_J_per_m2": 1.34, "ionisation_energy_eV": [2.21, 3.21], "electron_affinity_eV": [0.64, 1.65], "ionisation_energy_hse06_eV": [2.43, 3.16], "electron_affinity_hse06_eV": [0.44, 1.17], "work_function_eV": [2.31, 3.31], "mean_tensile_surface_stress_averaged_over_directions_N_per_m": 0.5, "outer_atoms_move_out_from_slab_middle_A": [{"Li": 0.01, "H": 0.16}, {"Ca": -0.1}]}, "ground_state": {"method": "r²SCAN", "program": "dft", "energy_above_hull_meV_per_atom": 0, "magnetic_order": "none"}, "notes_on_the_results": {"notes": ["The slab has next to no gap, because its faces have states of their own or charge passes between them. Moments or a larger reconstruction could open a gap and lower the energy.", "In the slab's middle the Fermi level lies 0.1 eV under the crystal's gap. In a thick crystal, charge would pass between the face and the inside and bend the bands, so the ionisation energy and the affinity may be too low by about as much.", "HSE06 was run on a mesh that is coarse for a slab with no gap, so its band edges are less sure.", "The cut breaks 11.1 Ca–C (2.56 Å) and 11.1 Ca–H (2.49 Å) bonds per nm², besides 11.1 Li–C (2.63 Å) contacts, for the two new faces together.", "Another cut of this face gives 1.23 J/m²."]}, "run_times": {"this_property": ["The learned potential PET-OMat, first guess at the structure, which DFT may not use (14 atoms): 10 s on 4 vCPUs (AMD EPYC).", "The learned potential PET-OMat, screening and relaxations of candidate slabs, 4 runs (at most 128 atoms): from 1.7 min (1 face) to 8.7 min (11 faces) on 16 vCPUs (AMD EPYC), summing to 17 min.", "r²SCAN single point, 14 runs: from 13 s (70 atoms, 4 k-points, cell with vacuum) to 2.5 min (98 atoms, 48 k-points, cell with vacuum) on 16 vCPUs, summing to 11 min.", "r²SCAN single point, 8 runs: from 7 s (14 atoms, 60 k-points) to 46 s (42 atoms, 10 k-points, cell with vacuum) on 4 vCPUs (AMD EPYC), summing to 2.9 min.", "r²SCAN relaxation in a fixed cell, 9 runs (cell with vacuum): from 11 s (28 atoms, 15 k-points, 11 steps) to 85 s (70 atoms, 6 k-points, 8 steps) on 16 vCPUs, summing to 6.3 min.", "r²SCAN single point with band energies, 4 runs (cell with vacuum): from 25 s (42 atoms, 18 k-points, bands at 26 k-points) to 96 s (70 atoms, 90 k-points, bands at 21 k-points) on 16 vCPUs (AMD EPYC), summing to 4.4 min.", "r²SCAN single point with band energies, 2 runs (14 atoms, 54 k-points, bands at 1 k-point): 5 to 7 s each on 4 vCPUs (AMD EPYC).", "HSE06 single point with band energies (14 atoms, 54 k-points, bands at 4 k-points): 9 s on 16 vCPUs (AMD EPYC).", "HSE06 single point, 4 runs (cell with vacuum): from 29 s (28 atoms, 8 k-points) to 78 s (42 atoms, 18 k-points) on 16 vCPUs, summing to 3.6 min.", "Together these used 11 vCPU-hours.", "These runs were for 5 cuts of its faces together."]}}